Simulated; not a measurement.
{"formula": "V(SO4)2", "space_group": "P1", "property": "magnetic ordering temperature, exchange couplings and magnons", "method": {"name": "r²SCAN+U (U = 1 eV on V) fit to collinear orders' energies, with a classical Monte Carlo", "program": "The DFT code and UppASD 6.0.2", "known_error": "On oxides and fluorides with a U it was mostly too low, and came within a quarter of the measured ordering temperature for 7 of 9 in our first test but only 1 of 11 in a second, where it gave 0.1 to 2 times the measured one, and it was far too high for a ferromagnetic iodide."}, "notes": ["The couplings are from the energies of collinear orders, with the relaxed crystal held. 27 runs were made, in cells of up to 66 atoms. The k-meshes have 24 to 48 points.", "The Curie–Weiss temperature is much rougher than an ordering temperature, and can have the wrong sign where couplings compete.", "A coupling's neighbours are the number of such pairs that an atom of its first site has, on average.", "With the same couplings, quantum spins S would have mean-field and Curie–Weiss temperatures (S + 1)/S times as large as these classical ones.", "With a U the couplings and magnons may still be too strong. Classical spins order too low, which can hide that in the temperature.", "An element's sites are numbered as they come in the structure.", "The remaining notes are on the crystal's structure and ground state.", "r²SCAN+U can choose the wrong magnetic order, or give one to a crystal that really has none.", "A U can give moments to a compound with one d electron that really has none, as it does the metal SrVO₃, and VO₂, whose ions really pair.", "With a U, an order of the d orbitals can distort a crystal far more than it really does."], "caution": "Some of these results are doubtful; see the notes after them.", "values": {"curie_temperature_K": 18, "mean_field_temperature_K": 30, "curie_weiss_temperature_K": 30, "model_keeps_the_order": true, "magnon_bandwidth_meV": 30, "spin_wave_stiffness_meV_Å2": 50, "exchange_stiffness_pJ_per_m": 0.14, "mean_spins_with_what_they_induce_μB": {"V1": 1.0, "V2": 1.0, "V3": 1.0}, "chief_couplings": [{"pair": "V1–V2", "distance_Å": 4.48, "neighbours": 1, "J_meV": 3.87}, {"pair": "V1–V2", "distance_Å": 5.48, "neighbours": 1, "J_meV": 0.44}, {"pair": "V1–V2", "distance_Å": 5.53, "neighbours": 1, "J_meV": -0.11}, {"pair": "V1–V2", "distance_Å": 5.56, "neighbours": 1, "J_meV": 0.24}, {"pair": "V2–V3", "distance_Å": 4.68, "neighbours": 1, "J_meV": 1.85}, {"pair": "V2–V3", "distance_Å": 4.68, "neighbours": 1, "J_meV": 1.23}, {"pair": "V2–V3", "distance_Å": 4.81, "neighbours": 1, "J_meV": 2.05}, {"pair": "V1–V3", "distance_Å": 5.84, "neighbours": 1, "J_meV": 1.04}, {"pair": "V1–V3", "distance_Å": 5.9, "neighbours": 1, "J_meV": 0.21}, {"pair": "V1–V3", "distance_Å": 5.93, "neighbours": 1, "J_meV": 0.16}, {"pair": "V1–V3", "distance_Å": 5.98, "neighbours": 1, "J_meV": 0.09}, {"pair": "V1–V3", "distance_Å": 6.06, "neighbours": 1, "J_meV": 0.15}, {"pair": "V1–V3", "distance_Å": 6.11, "neighbours": 1, "J_meV": 0.37}]}, "structure": {"cell": {"a": 8.059, "b": 8.117, "c": 8.723, "alpha": 63.12, "beta": 62.57, "gamma": 60.45}, "sites": [["V", "1a", 0, 0, 0], ["V", "1a", 0.1971, 0.2179, 0.3953], ["V", "1a", 0.5061, 0.5152, 0.4827], ["S", "1a", 0.108, 0.8209, 0.6798], ["S", "1a", 0.3127, 0.6162, 0.186], ["S", "1a", 0.4012, 0.121, 0.686], ["S", "1a", 0.5992, 0.9053, 0.177], ["S", "1a", 0.8084, 0.4125, 0.6849], ["S", "1a", 0.8827, 0.3309, 0.1823], ["O", "1a", 0.0044, 0.3986, 0.5365], ["O", "1a", 0.0219, 0.3158, 0.2617], ["O", "1a", 0.0606, 0.0253, 0.5564], ["O", "1a", 0.0702, 0.8485, 0.8599], ["O", "1a", 0.1063, 0.7553, 0.1758], ["O", "1a", 0.2498, 0.0648, 0.858], ["O", "1a", 0.3196, 0.4112, 0.2318], ["O", "1a", 0.3213, 0.631, 0.3492], ["O", "1a", 0.3296, 0.7113, 0.6208], ["O", "1a", 0.3533, 0.108, 0.5409], ["O", "1a", 0.3553, 0.3364, 0.648], ["O", "1a", 0.3916, 0.0272, 0.2631], ["O", "1a", 0.4684, 0.6554, 0.0272], ["O", "1a", 0.6031, 0.0012, 0.6755], ["O", "1a", 0.6211, 0.9084, 0.0054], ["O", "1a", 0.6388, 0.699, 0.3101], ["O", "1a", 0.6802, 0.38, 0.6224], ["O", "1a", 0.6858, 0.339, 0.3286], ["O", "1a", 0.7121, 0.5986, 0.7162], ["O", "1a", 0.7426, 0.975, 0.1716], ["O", "1a", 0.8455, 0.2386, 0.8454], ["O", "1a", 0.8728, 0.49, 0.0226], ["O", "1a", 0.9626, 0.1341, 0.1516], ["O", "1a", 0.9904, 0.7234, 0.7039]], "relaxed_in": "r²SCAN+U (U = 1 eV on V)", "starting_structure": "a calculated one from the Materials Project"}, "ground_state": {"method": "r²SCAN+U", "program": "dft", "energy_above_hull_meV_per_atom": 27, "magnetic_order": "ferromagnetic"}, "notes_on_the_results": {"notes": ["They are fitted to E = −Σ J e·e over pairs of unit vectors, so a positive J favours parallel spins. There are 16 couplings, out to 8.1 Å, which take in those of longer bonds. Of the couplings, 3 are too small to tell from none, and taken as none. The fit has no separate term for one bond within that reach, at 8.06 Å, so its coupling is either missing or taken in by others. The fit misses the energies by 0.02 meV per spin, where those energies span 6.4 meV per spin.", "All of one atom's couplings add up to: V1 +6.46, V2 +9.57, V3 +7.14 meV.", "In the model this order is stable against every small turn, so no spiral, canting or other order lies lower.", "The magnons are from linear spin-wave theory without anisotropy. Their stiffness is the geometric mean of three principal values that run from 37 to 76 meV Å².", "The remaining notes are on the crystal's structure and ground state.", "The crystal's relaxation began in space group R3 with 33 atoms in the primitive cell, and didn't keep that symmetry.", "The crystal lies 27 meV per atom above another structure of this formula, one from the Materials Project in space group Pbca."]}, "run_times": {"this_property": ["r²SCAN+U single point, 27 runs (spin-polarised): from 37 s (33 atoms, 48 k-points) to 90 s (66 atoms, 24 k-points) on 16 vCPUs, summing to 25 min.", "UppASD, classical Heisenberg Monte Carlo temperature scan with the model's ground state and spin waves (3 spins and 13 couplings per cell, supercells of some thousands of spins): 30 s on 16 vCPUs (AMD EPYC).", "Together these used 6.8 vCPU-hours."]}}